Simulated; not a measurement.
{"formula": "In2GeS4", "space_group": "Pnma", "property": "point defect", "of": {"defect": "Sn on In's site", "site": ["In", "4c", 0.0711, 0.25, 0.0955]}, "method": {"name": "DD-RSH-CAM supercell at one k-point, with the atoms held where r²SCAN left them after a search in PBEsol, and corrected for its size", "program": "VASP 6.6.1, with our DFT code for the band gap and the permittivities, and pydefect 0.10.1 for the correction", "known_error": "Seventeen donors' levels were 0.19 eV from measured ones on average, but the six deeper than 0.1 eV were 0.4 off and the worst 1.7."}, "notes": ["Charges from +1 to −1 were calculated, in a supercell of 84 atoms whose images lie 11.7 Å apart. There, at one mean-value k-point, away from Γ, VASP relaxed twelve defect structures with PBEsol, and then, with r²SCAN, the best at each charge that the defect held. A relaxation stops, often at its first step in the second functional, once it is predicted to gain under 4 meV more in the first or 8 meV in the second, and that gain is counted. One that runs out of steps may have up to 50 meV left. The size correction (after Kumagai and Oba) uses a static permittivity of 13 to 21 by axis. Of two sites it is on the one that is lowest at a charge of +1, by 0.22 eV in PBEsol. Its other charges were started only there, and on another site its levels may differ.", "VASP then ran DD-RSH-CAM on four of the defect's structures and on the perfect cell, with the atoms held. Those are the states that were stable in r²SCAN or might become so, and the hybrid hasn't tested any other charge. The valence-band top is the perfect cell's highest level, moved by r²SCAN's step from its k-point to the true top, and the gap of 1.4 eV is DD-RSH-CAM's by our DFT code. DD-RSH-CAM's share of exact exchange falls from 100% at short range to 12% at long range, which is the inverse of the crystal's electronic permittivity, and is half way between at 0.4 Å.", "Only the nearest neighbours are listed, so longer bonds may be left out."], "caution": "Some of these results are doubtful; see the notes after them.", "structure": {"cell": {"a": 12.707, "b": 3.891, "c": 12.839}, "sites": [["In", "4c", 0.0711, 0.25, 0.0955], ["In", "4c", 0.1247, 0.25, 0.6371], ["Ge", "4c", 0.3189, 0.25, 0.8662], ["S", "4c", 0.0889, 0.25, 0.4478], ["S", "4c", 0.265, 0.25, 0.1877], ["S", "4c", 0.3803, 0.25, 0.4741], ["S", "4c", 0.4673, 0.25, 0.7421]], "relaxed_in": "r²SCAN", "starting_structure": "a guess, made by putting other elements into another crystal's structure, and relaxing or resizing it with learned potentials"}, "values": {"host_band_gap_eV": 1.43, "stable_charges": [1, 0, -1], "transition_levels": [{"charges": "+1/0", "above_valence_band_eV": 1.07, "below_conduction_band_eV": 0.36}, {"charges": "0/-1", "above_valence_band_eV": 1.18, "below_conduction_band_eV": 0.25}]}, "ground_state": {"method": "r²SCAN", "program": "our DFT code", "energy_above_hull_meV_per_atom": 43, "magnetic_order": "none"}, "notes_on_the_results": {"notes": ["As the Fermi level rises through the gap, the defect's charge goes from +1 to 0, then −1. (+1/0) lies 1.07 eV above the valence-band top and 0.36 eV below the conduction-band bottom. (0/−1) lies 1.18 eV above the valence-band top and 0.25 eV below the conduction-band bottom.", "Counting from the valence-band top, the study from r²SCAN's energies, in HSE06's gap of 1.3 eV, has (+1/0) at 0.76 eV; (0/−1) unsettled at 1.23 eV. That puts (+1/0) 0.53 eV below HSE06's conduction-band bottom. That study's energy at a charge of 0 isn't plain r²SCAN's, whose self-interaction tends to spread a carrier. The trapped electron's energy is taken from its orbital, as calculated in the same structure without that carrier. Not all of that study's levels are settled.", "At a charge of +1, it has 6 S at 2.51 to 2.70 Å, where In had 6 S at 2.57 to 2.75 Å. At a charge of 0, with one unpaired electron and 39% of the atoms' spin on one Sn, it has 6 S at 2.60 to 2.85 Å, where In had 6 S at 2.57 to 2.75 Å. At a charge of −1, it has 6 S at 2.74 to 2.95 Å, where In had 6 S at 2.57 to 2.75 Å.", "With self-interaction taken out, the study in r²SCAN traps an electron 0.53 eV from the conduction-band bottom, at a charge of 0. Methods can differ by half an eV or more on such a carrier, even on one structure.", "The charge 0 is stable by only 0.05 eV, which is within this method's error, so it may not be stable at all.", "The remaining notes are on the crystal's structure and ground state.", "At its size, the gap in r²SCAN is typically 20 to 40% too narrow, by our tests, and can be under half the real one."]}, "run_times": {"this_property": ["Our DFT code, r²SCAN DFPT permittivity and Born charges with their ground state (28 atoms, 40 k-points, 176-point k-mesh for the density and further k-points of its own for the field's response): 5.2 min on 16 vCPUs (AMD EPYC).", "Our DFT code, RPA@r²SCAN dielectric matrix at one q-point with its ground state (28 atoms, 2 k-points, 2,648 empty bands, 100 eV screening cutoff): 2.6 min on 16 vCPUs (AMD EPYC).", "Our DFT code, DD-RSH-CAM single point (28 atoms, 24 k-points): 3.6 min on 32 vCPUs (AMD EPYC).", "Our DFT code, r²SCAN single point (28 atoms, 20 k-points): 21 s on 4 vCPUs (AMD EPYC).", "Our DFT code, HSE06 single point (28 atoms, 24 k-points): 3.4 min on 32 vCPUs (AMD EPYC).", "Our DFT code, r²SCAN single point with band energies (28 atoms, 32 k-points, bands at 4 k-points): 24 s on 4 vCPUs (AMD EPYC).", "Our DFT code, r²SCAN DFPT Γ-point phonons, permittivity and Born charges with their ground state (28 atoms, 40 k-points, 176-point k-mesh for the density and further k-points of its own for the field's response): 5.3 min on 16 vCPUs (AMD EPYC).", "pydefect, finite-size charge corrections, 19 runs: 2 to 4 s each on 4 vCPUs (Intel Xeon), summing to 56 s.", "Its runs, timed or not, include those on the perfect crystal, and the semilocal search for the defect's structures."]}}